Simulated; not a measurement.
{"formula": "NaOsAsO6", "space_group": "C2", "property": "band gap", "method": {"name": "HSE06, without phonons or spin–orbit coupling", "program": "dft", "known_error": "In our one test on a magnet of a 4d or 5d metal HSE06's gap was about 2 eV wider than the measured one, and in 44 magnetic insulators of 3d metals it missed by 0.7 eV on average."}, "notes": ["Whether the gap is direct is judged in the zone of the magnetic cell, which is twice as large as the crystal's primitive cell and folds its bands.", "Spin–orbit coupling, which is left out, may change this gap.", "An atomic sphere holds only a third to three quarters of a 4d or 5d ion's spin.", "The remaining notes are on the crystal's structure and ground state.", "The magnetic orders were compared without spin–orbit coupling, which is strong on Os, and can change which is lowest.", "r²SCAN can choose the wrong magnetic order, or give one to a crystal that really has none."], "caution": "The crystal's structure or ground state is in some doubt; see the notes after the results.", "structure": {"cell": {"a": 11.343, "b": 8.698, "c": 5.024, "beta": 115.81}, "sites": [["Na", "2a", 0, 0, 0], ["Na", "2b", 0, 0.4961, 0.5], ["Os", "4c", 0.2493, 0.8316, 0.7729], ["As", "4c", 0.2368, 0.1637, 0.7127], ["O", "4c", 0.145, 0.3082, 0.4553], ["O", "4c", 0.1451, 0.9994, 0.5142], ["O", "4c", 0.1475, 0.1806, 0.9398], ["O", "4c", 0.1493, 0.5007, 0.0484], ["O", "4c", 0.1497, 0.8028, 0.9761], ["O", "4c", 0.1535, 0.6849, 0.4669]], "relaxed_in": "r²SCAN", "starting_structure": "a calculated one from the Alexandria database"}, "values": {"band_gap_eV": 1.88, "gap_type": "indirect", "least_direct_gap_eV": 1.92, "band_gap_with_spin_orbit_eV": null, "sizes_of_the_largest_moments_within_atomic_spheres_μB": {"Os": 0.8, "O": 0.11}}, "ground_state": {"method": "r²SCAN", "program": "dft", "energy_above_hull_meV_per_atom": 50, "band_gap_eV": 0.71, "band_gap_with_spin_orbit_eV": 0.53, "magnetic_order": "antiferromagnetic", "kind_of_order_is_decided_in_this_method": false}, "notes_on_the_results": {"notes": ["HSE06 with spin–orbit coupling isn't set up here for magnets. The change that the coupling makes in r²SCAN would leave a gap of 1.70 eV, but what it does to this partly filled shell there needn't hold in HSE06.", "The remaining notes are on the crystal's structure and ground state.", "The crystal's relaxation began in space group P312 with 9 atoms in the primitive cell, and didn't keep that symmetry.", "The magnetic order is undecided, since the states that were compared may fill their orbitals differently.", "Against the structure on which the magnetic orders were first compared, the lowest one's relaxation shifts atoms by up to 0.18 Å.", "The ground state's band edges weren't searched for again with spin–orbit coupling, so its gap with that may be too wide."]}, "run_times": {"this_property": ["HSE06 single point with band energies (36 atoms, 16 k-points, bands at 6 k-points, spin-polarised): 3.2 min on 16 vCPUs (Intel Xeon)."]}}